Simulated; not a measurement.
{"formula": "EuSnI4", "space_group": "C2/m", "property": "band gap", "method": {"name": "HSE06, without phonons or spin–orbit coupling", "program": "our DFT code", "known_error": "In our tests on three rock-salt chalcogenides of divalent europium, HSE06's gap was 1 to 1.5 eV narrower than the measured one, and we have no test on its other compounds."}, "notes": ["The least direct gap is taken within one spin.", "With divalent europium this gap depends on the code: VASP's is usually about 0.3 eV narrower than our DFT code's.", "Spin–orbit coupling, which is left out, may narrow this gap.", "In our tests on 207 iodides, it took 0.2 eV off the gap in the median, and up to 0.5.", "HSE06 with spin–orbit coupling isn't set up here for magnets.", "Coordinates of k are in the reciprocal axes of the conventional cell.", "The remaining notes are on the crystal's structure and ground state.", "r²SCAN can make the volume of a compound of divalent Eu 5% too small.", "r²SCAN puts europium's filled 4f states too high, so the real gap may be much wider than r²SCAN's.", "The ground state's two gaps alone don't show whether spin–orbit coupling has inverted the bands.", "r²SCAN+rVV10 can choose the wrong magnetic order, or give one to a crystal that really has none."], "caution": "The crystal's structure or ground state is in some doubt; see the notes after the results.", "values": {"band_gap_eV": 2.44, "gap_type": "between opposite spins", "valence_top_at": "Γ", "conduction_bottom_at": "zone-boundary point k = (1, 0, 0)", "least_direct_gap_eV": 2.49, "least_direct_gap_at": "zone-boundary point k = (1, 0, 0)", "band_gap_with_spin_orbit_eV": null}, "structure": {"cell": {"a": 16.082, "b": 4.558, "c": 7.95, "beta": 119.82}, "sites": [["Eu", "2a", 0, 0, 0], ["Sn", "2d", 0, 0.5, 0.5], ["I", "4i", 0.1308, 0, 0.4678], ["I", "4i", 0.3693, 0, 0.0404]], "relaxed_in": "r²SCAN+rVV10", "starting_structure": "a calculated one from the Open Quantum Materials Database"}, "ground_state": {"method": "r²SCAN+rVV10", "program": "our DFT code", "energy_above_hull_meV_per_atom": 5, "band_gap_eV": 0.63, "band_gap_with_spin_orbit_eV": 0.33, "magnetic_order": "ferromagnetic", "kind_of_order_is_decided_in_this_method": false}, "notes_on_the_results": {"notes": ["The valence top is in the majority spin, and the conduction bottom in the other.", "The remaining notes are on the crystal's structure and ground state.", "The magnetic order is undecided, since the lowest states are too close to rank with confidence."]}, "run_times": {"this_property": ["Our DFT code, HSE06 single point with band energies (6 atoms, 36 k-points, bands at 6 k-points, spin-polarised): 55 s on 16 vCPUs (Intel Xeon)."]}}